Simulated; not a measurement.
{"formula": "Ag3Sn2Si3P6", "space_group": "I-43m", "property": "spin–orbit splittings at the band edges", "method": {"name": "r²SCAN with spin–orbit coupling", "program": "dft", "known_error": "In our tests on 11 semiconductors with no atom heavier than tellurium, r²SCAN's split-off energies were typically 5% under the measured ones (in Carrier and Wei, arXiv:cond-mat/0403409), while its gaps are usually too narrow, and its spin splittings have had only one test against measurement (Sakano et al., arXiv:1205.3005)."}, "notes": ["The bands, and so the gap, were made self-consistent with spin–orbit coupling, with no atom moved.", "Coordinates of k are in the reciprocal axes of the conventional cell."], "caution": "The crystal's structure or ground state is in some doubt; see the notes after the results.", "values": {"r²SCAN_gap_without_the_coupling_eV": 0.36, "r²SCAN_gap_with_the_coupling_eV": 0.35, "valence_top_at": "near k = (0.74, 0.24, 0.23)", "conduction_bottom_at": "near k = (0.7, 0.01, 0)", "valence_spin_splitting_meV": 2, "conduction_spin_splitting_meV": 1}, "structure": {"cell": {"a": 10.407}, "sites": [["Ag", "12e", 0.1966, 0, 0], ["Sn", "8c", 0.2053, 0.2053, 0.2053], ["Si", "12d", 0.25, 0.5, 0], ["P", "24g", 0.1257, 0.1257, 0.6266]], "relaxed_in": "r²SCAN", "starting_structure": "a measured one from the Crystallography Open Database"}, "ground_state": {"method": "r²SCAN", "program": "dft", "energy_above_hull_meV_per_atom": 0, "magnetic_order": "none"}, "notes_on_the_results": {"notes": ["Without the coupling, neither edge is a threefold level that lies clear of the other bands, so no split-off energy is given.", "Spins at the valence edge: the band's two branches lie 1.7 meV apart. The edge is a valley away from the k-points at which time reversal makes them meet, so it has no linear coefficient. Of such points the band comes nearest to the edge at N, 61 meV lower, near which its branches part by 2αk, with α of 0.16 eV Å along [1 1 0], 0.09 along [1 −1 0], and next to nothing at right angles to both.", "Spins at the conduction edge: the band's two branches lie 1.3 meV apart. The edge lies 0.182 Å⁻¹ from H, where time reversal makes them meet, and 228 meV lower than the band there. That is more than the splitting, so the edge has been moved by something else, and no linear coefficient describes it.", "The remaining notes are on the crystal's structure and ground state.", "In r²SCAN, a gap as narrow as this crystal's is often half the real one, or less."]}, "run_times": {"this_property": ["r²SCAN+SOC single point with band energies (28 atoms, 3×3×3 k-mesh, with a search for the band edges over many further k-points): 80 s on 16 vCPUs (AMD EPYC)."]}}